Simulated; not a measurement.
{"formula": "SrPd2SnBi", "space_group": "P4/nmm", "property": "plasma frequency and Fermi velocity", "method": {"name": "r²SCAN", "program": "The DFT code and BoltzTraP2 26.3.1", "known_error": "In our tests on 28 metals, its plasma frequencies missed the measured ones by 13% in the median and were mostly too high, most of all in the magnets Fe and FeSn, at 1.7 and 2.6 times the measured."}, "notes": ["BoltzTraP2 interpolated the bands from 1440 irreducible k-points. The sums over the Fermi surface are at 300 K, without spin–orbit coupling. The plasma frequency is Drude's, unscreened. All electrons are taken to have one mean free path λ, which isn't calculated. Correlations that make electrons heavier are left out."], "structure": {"origin_choice": 2, "cell": {"a": 4.701, "c": 10.969}, "sites": [["Sr", "2c", 0.25, 0.25, 0.2446], ["Pd", "2a", 0.75, 0.25, 0], ["Pd", "2c", 0.25, 0.25, 0.6193], ["Sn", "2b", 0.75, 0.25, 0.5], ["Bi", "2c", 0.25, 0.25, 0.8687]], "relaxed_in": "r²SCAN", "starting_structure": "a calculated one from the Open Quantum Materials Database"}, "values": {"plasma_frequency_eV": 4.84, "rms_fermi_velocity_1e5_m_per_s": 6.69, "resistivity_times_mean_free_path_1e-16_ohm_m2": 14.5, "lowest_plasma_frequency_eV": 3.93, "highest_plasma_frequency_eV": 5.24, "resistivity_times_mean_free_path_along_best_axis_1e-16_ohm_m2": 12.6, "resistivity_times_mean_free_path_along_worst_axis_1e-16_ohm_m2": 21.0}, "ground_state": {"method": "r²SCAN", "program": "dft", "energy_above_hull_meV_per_atom": 38, "magnetic_order": "none"}, "notes_on_the_results": {"notes": ["The plasma frequency is 5.24 eV in the ab plane and 3.93 along c, with a root mean square of 4.84. On their own k-mesh, these sums have 0.49 states per eV and atom at the Fermi level.", "The resistivity times λ is 12.6 × 10⁻¹⁶ Ω m² in the ab plane and 21.0 along c, with a harmonic mean of 14.5."]}, "run_times": {"this_property": ["r²SCAN single point with band energies (10 atoms, 196 k-points, bands at 40 k-points): 21 s on 4 vCPUs (AMD EPYC).", "r²SCAN single point with band energies, 9 runs (10 atoms, 196 k-points): from 11 s (bands at 93 k-points) to 26 s (bands at 720 k-points) on 16 vCPUs (AMD EPYC), summing to 2.8 min.", "BoltzTraP2, band interpolation and Boltzmann transport, 5 runs (10 atoms): from 7 s (6 bands, 40 irreducible k-points) to 20 s (7 bands, 1,440 irreducible k-points) on 4 vCPUs (AMD EPYC), summing to 54 s.", "Together these used 50 vCPU-minutes."]}}